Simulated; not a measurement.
{"formula": "Cu6InAl6", "space_group": "Immm", "property": "plasma frequency and Fermi velocity", "method": {"name": "r²SCAN", "program": "The DFT code and BoltzTraP2 26.3.1", "known_error": "In our tests on 28 metals, its plasma frequencies missed the measured ones by 13% in the median and were mostly too high, most of all in the magnets Fe and FeSn, at 1.7 and 2.6 times the measured."}, "notes": ["BoltzTraP2 interpolated the bands from 4508 irreducible k-points. The sums over the Fermi surface are at 300 K, without spin–orbit coupling. The plasma frequency is Drude's, unscreened. All electrons are taken to have one mean free path λ, which isn't calculated. Correlations that make electrons heavier are left out."], "values": {"plasma_frequency_eV": 6.57, "rms_fermi_velocity_1e5_m_per_s": 8.27, "resistivity_times_mean_free_path_1e-16_ohm_m2": 10.1, "lowest_plasma_frequency_eV": 6.27, "highest_plasma_frequency_eV": 6.79, "resistivity_times_mean_free_path_along_best_axis_1e-16_ohm_m2": 9.45, "resistivity_times_mean_free_path_along_worst_axis_1e-16_ohm_m2": 10.8}, "structure": {"cell": {"a": 5.002, "b": 8.478, "c": 8.74}, "sites": [["Cu", "4g", 0, 0.24, 0], ["Cu", "8k", 0.25, 0.25, 0.25], ["In", "2b", 0, 0.5, 0.5], ["Al", "4h", 0, 0.1536, 0.5], ["Al", "4i", 0, 0, 0.1941], ["Al", "4j", 0.5, 0, 0.3477]], "relaxed_in": "r²SCAN", "starting_structure": "a calculated one from the Alexandria database"}, "ground_state": {"method": "r²SCAN", "program": "dft", "energy_above_hull_meV_per_atom": 94, "magnetic_order": "none"}, "notes_on_the_results": {"notes": ["The plasma frequency is 6.79 eV along a, 6.63 along b and 6.27 along c, with a root mean square of 6.57. On their own k-mesh, these sums have 0.34 states per eV and atom at the Fermi level.", "The resistivity times λ is 9.45 × 10⁻¹⁶ Ω m² along a, 10.0 along b and 10.8 along c, with a harmonic mean of 10.1."]}, "run_times": {"this_property": ["r²SCAN single point with band energies, 14 runs (13 atoms, 256 k-points): from 7 s (bands at 72 k-points) to 43 s (bands at 320 k-points) on 16 vCPUs, summing to 4.2 min.", "BoltzTraP2, band interpolation and Boltzmann transport, 4 runs (13 atoms, 7 bands): from 12 s (72 irreducible k-points) to 32 s (1,408 irreducible k-points) on 4 vCPUs (AMD EPYC), summing to 84 s.", "BoltzTraP2, band interpolation and Boltzmann transport (13 atoms, 7 bands, 4,508 irreducible k-points): 84 s on 32 vCPUs (AMD EPYC).", "Together these used 2.0 vCPU-hours."]}}